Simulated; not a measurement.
{"title": "Diffusion of Cu through Nb, by vacancies", "series": ["Cu in elemental metals, on the host's site", "Guests in Nb, on the host's site"], "method": "Plane-wave PAW DFT in our DFT code, in a neutral periodic cell of the ideal crystal, of fixed size, at 0 K, with no zero-point energy or spin–orbit coupling. The learned potential PET-OMat-S 1.0 proposed starting structures, and gives none of the values. r²SCAN relaxed them with quicker settings: a 2×2×2 k-mesh, a smearing of 0.2 eV, coarser grids, larger cores for a host's late metals, and plane waves that fade out around 390 eV. r²SCAN's energies are single points at those structures, on a 5×5×5 mesh (interpolated from a coarser one) with that cutoff at 450 eV and a search for lower electronic and magnetic states, and are extrapolated from a smearing of 0.1 eV to none. PBEsol, RPBE and optB86b-vdW gave single points on the coarse mesh, with spin only where r²SCAN has moments and with those structures stretched to each one's own lattice, and take r²SCAN's correction for the mesh.", "search": "The potential found 3 forms and tried 19 paths between them. r²SCAN then made 4 relaxations, screened the saddles that could matter by single points, and made 2 climbing-image elastic bands, from bent starts. No saddle's vibrations were calculated. The search allows one vacancy, within 5.2 Å of the guest, and at most one host atom on a wrong site, so it leaves out clusters of vacancies. This is diffusion through the perfect lattice, while in a real film grain boundaries are often much faster.", "definitions": "The migration barrier is the highest saddle of the lowest path found on which the guest can travel without end, over the defect's lowest form. The pair has to travel as a whole, so the vacancy must also get round the guest, or leave it and come back. A binding energy is positive where the two attract. The activation energies are the highest saddle over the lone guest on its site, with and without the cost of making the vacancy, and hold at low temperature while few guests are paired. But where a vacancy costs less than the binding energy, most guests on these sites are paired in equilibrium, so the one with equilibrium vacancies counts from the pair, and equals the migration barrier. Clusters aren't allowed for. A guest that prefers another sort of site has to pay that difference too. A removed host atom joins the host. A relaxation volume is by how much the defect would swell a free crystal, and directions are on the conventional cell's three axes.", "known_errors": "Against measurements, the main method's activation energies were 7% off on average (0.23 eV, and at worst 32% too low, for Pt in Pt) for self-diffusion in 9 metals, and 6% off on average (0.22 eV, and at worst 17% too high, for Al in Zr) for 14 solutes in Ni, W, Ti and Zr. Differences between guests in one host were off by 0.28 eV, which is 74% of their mean size, and 10 of the 11 over 0.3 eV had the right sign. That misses our mark for the differences. The barrier wasn't checked apart from the other terms. In tests, a final mesh 1.6 times as dense moved 9 barriers by 0.01 eV on average (0.4% of their size, and 0.03 eV at most), and 21 vacancies' formation energies by 0.03 eV on average (1.4% of their size, and 0.13 eV at most). Cells of twice the size moved 14 barriers by 0.09 eV on average (3.0% of their size, and 0.39 eV at most), and 12 vacancies' formation energies by 0.07 eV on average (2.3% of their size, and 0.29 eV at most). VASP in our DFT code's place moved 7 barriers by 0.01 eV on average (0.3% of their size, and 0.02 eV at most), and 4 vacancies' formation energies by 0.01 eV on average (0.3% of their size, and 0.02 eV at most). The search can miss a lower path or form. Of 53 routes that a test searched again, twice as hard and with other potentials, 4 ended with a saddle or a resting form over 0.1 eV lower, and 2 with one that much higher, by up to 23% of the barrier. Binding energies are less sure in proportion. The denser mesh moved 7 of them by 0.03 eV on average (9% of their size, and 0.06 eV at most), and the larger cells moved 10 by 0.04 eV (10%, and 0.14 eV at most).", "host": {"name": "Nb", "structure": "body-centred cubic", "space_group": "Im-3m (229)", "r²SCAN lattice constants, Å": [3.304, 3.304, 3.304], "r²SCAN bulk modulus, GPa": 175, "supercell": "108 sites, at least 14.02 Å from their images"}, "values": {"migration barrier, eV": {"r²SCAN": 1.14, "PBEsol": 1.06, "RPBE": 0.94, "optB86b-vdW": 1.01}, "vacancy's formation energy, eV": {"r²SCAN": 2.78, "PBEsol": 2.86, "RPBE": 2.61, "optB86b-vdW": 2.8}, "activation energy with equilibrium vacancies, eV": {"r²SCAN": 3.59, "PBEsol": 3.62, "RPBE": 3.27, "optB86b-vdW": 3.51}, "binding energy of the lowest pair, eV": {"r²SCAN": 0.33, "PBEsol": 0.3, "RPBE": 0.28, "optB86b-vdW": 0.3}, "activation energy at a fixed concentration of vacancies, eV": {"r²SCAN": 0.8, "PBEsol": 0.76, "RPBE": 0.66, "optB86b-vdW": 0.71}, "r²SCAN binding energy of a pair 4.67 Å apart, partly with the quicker settings, eV": -0.06, "the path's highest hop that moves the guest": {"in which": "the guest moves 2.94 Å", "its top over the lowest pair, eV": {"r²SCAN": 1.14, "PBEsol": 1.06, "RPBE": 0.94, "optB86b-vdW": 1.01}}, "directions": "That barrier is for travel in all three dimensions.", "agreement": "r²SCAN, PBEsol, RPBE and optB86b-vdW put the migration barrier from 0.94 to 1.14 eV, a spread of 18% of r²SCAN's value."}, "rates": {"about": "Each is log₁₀ of a rate in s⁻¹, as ν exp(−E/kT) with that functional's energy. ν is 2.7 THz, the frequency in a sine-shaped well of the limiting hop's r²SCAN height, length and mass. That leaves out the entropy and the number of equivalent hops, which can add two or more decades, and an error of 0.1 eV is 0.75 decades at 400 °C.", "one pair's passages over the highest saddle": {"100 °C": {"r²SCAN": -2.9, "PBEsol": -1.9, "RPBE": -0.3, "optB86b-vdW": -1.2}, "400 °C": {"r²SCAN": 3.9, "PBEsol": 4.5, "RPBE": 5.4, "optB86b-vdW": 4.9}, "800 °C": {"r²SCAN": 7.1, "PBEsol": 7.4, "RPBE": 8.0, "optB86b-vdW": 7.7}}, "one guest atom's, with equilibrium vacancies": {"100 °C": {"r²SCAN": -36.0, "PBEsol": -36.4, "RPBE": -31.8, "optB86b-vdW": -35.0}, "400 °C": {"r²SCAN": -14.4, "PBEsol": -14.7, "RPBE": -12.1, "optB86b-vdW": -13.9}, "800 °C": {"r²SCAN": -4.4, "PBEsol": -4.6, "RPBE": -2.9, "optB86b-vdW": -4.1}}}, "the lowest form, in r²SCAN": {"form": "The guest is on a site of Nb, 0.09 Å from its centre. Empty site: Nb (3.4 Å from the guest).", "guest's nearest atoms' distances, Å": {"Nb": [2.81, 2.81, 2.82, 2.82, 2.83, 2.83, 2.83, 2.85, 3.19, 3.23, 3.23, 3.23, 3.23]}, "guest's Bader charge, e": -0.98, "guest's Bader volume, Å³": 17.4, "guest's moment, μB": 0.0, "relaxation volume, Å³": -14.5, "atoms around the guest (x y z from it, Å)": "Nb -1.56 -1.66 1.65; Nb -1.56 1.66 1.66; Nb -1.56 -1.66 -1.66; Nb -1.56 1.66 -1.66; Nb 1.80 1.55 1.54; Nb 1.80 -1.54 -1.55; Nb 1.79 1.55 -1.55; Nb 1.82 -1.55 1.55; Nb -3.19 0.00 0.00; Nb 0.10 0.00 3.23; Nb 0.10 -3.23 0.00; Nb 0.09 3.23 0.00; Nb 0.09 0.00 -3.23"}, "the highest saddle, in r²SCAN": {"on a hop in which": "the guest moves 2.94 Å", "guest's nearest atoms' distances, Å": {"Nb": [2.75, 2.75, 2.76, 2.76, 2.76, 2.76, 3.43, 3.43, 3.44, 3.44, 3.47, 3.48]}, "guest's Bader charge, e": -0.66, "guest's Bader volume, Å³": 18.3, "guest's moment, μB": 0.0, "relaxation volume, Å³": -11.9, "atoms around the guest (x y z from it, Å)": "Nb -0.79 -0.78 -2.52; Nb 0.79 -2.52 -0.77; Nb -2.51 0.81 -0.79; Nb 2.52 -0.80 0.81; Nb -0.79 2.53 0.79; Nb 0.79 0.79 2.53; Nb -2.37 -2.35 -0.77; Nb 2.37 -0.78 -2.35; Nb 2.37 2.36 0.79; Nb -2.37 0.79 2.37; Nb -0.79 2.40 -2.38; Nb 0.80 -2.39 2.40"}, "path": {"about": "Energies here are r²SCAN's with the quicker settings, over form A, which is the lowest with the final ones. These hops can be repeated without end, and each round advances the guest by 1.65 Å along [0 0 1] on average.", "forms": {"A": {"energy, eV": 0.0, "form": "The guest is on a site of Nb, 0.09 Å from its centre. Empty site: Nb (3.4 Å from the guest)."}, "B": {"energy, eV": 0.26, "form": "The guest is on a site of Nb, 0.04 Å from its centre. Empty site: Nb (2.9 Å from the guest)."}}, "hops": [{"from": "A", "to": "B", "in which": "an atom of Nb moves 2.5 Å", "top, eV": 0.67}, {"from": "B", "to": "B", "in which": "the guest moves 2.94 Å", "top, eV": 1.07}, {"from": "B", "to": "A", "in which": "an atom of Nb moves 2.5 Å", "top, eV": 0.67}]}, "run_times": ["r²SCAN relaxation of the perfect supercell, in our DFT code (108 atoms): 98 s on 16 vCPUs (AMD EPYC).", "r²SCAN single points at the full cutoff, on the fine mesh with a search for lower electronic states, and on the coarse mesh, in our DFT code, 5 runs (107 to 108 atoms): 847 to 1,254 s each on 16 vCPUs (AMD EPYC).", "single points in PBEsol, RPBE, optB86b-vdW, in our DFT code, 4 runs (107 to 108 atoms): 233 to 510 s each on 8 vCPUs (AMD EPYC).", "relaxations of a reference crystal or molecule in each functional, in our DFT code, 4 runs (1 atoms): 4 to 11 s each on 8 vCPUs (AMD EPYC).", "a search for forms and paths with the learned potential PET-OMat-S 1.0, which only proposes structures (107 atoms): 166 s on 8 vCPUs (Intel Xeon).", "a stretch of the search for the lowest path, which is many r²SCAN relaxations and elastic bands, in our DFT code (107 atoms): 1,042 s on 16 vCPUs (AMD EPYC).", "a search for single sites' forms with the learned potential PET-OMat-S 1.0, which only proposes structures, 2 runs (107 to 108 atoms): 32 to 119 s each on 4 vCPUs (AMD EPYC, Intel Xeon).", "r²SCAN relaxations of one site, in our DFT code, 2 runs (107 to 108 atoms): 88 to 146 s each on 8 vCPUs (AMD EPYC)."]}